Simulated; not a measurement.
{"formula": "Cs3TlZn2Br8", "space_group": "P-3m1", "property": "relaxed structure and formation energy", "method": {"name": "r²SCAN+rVV10", "program": "our DFT code"}, "notes": ["A learned potential took the relaxation's first steps, and DFT finished it. No distortion of lower symmetry was looked for, except any that an order of spins or orbitals brings, so the crystal may be unstable against one.", "The values with spin–orbit coupling rest on a further run, with no atom moved. All the others leave it out. In our tests on six compounds, our DFT code and VASP differed by 0.01 eV per atom on average in the coupling's effect on the formation energy.", "The hull is built from a list of measured and predicted phases of these elements, in the same method. Most of those were relaxed by a learned potential and then loosely by DFT, which in a few left the potential's cell as it was.", "Without spin–orbit coupling, which lowers free atoms of Tl, Pb, Bi and Po, the cohesive energy is too high.", "A label such as Cs1 counts that element's sites, in the structure's order.", "The formation energy is relative to bcc Cs, hcp Tl, hcp Zn and solid Br₂.", "Our list of phases has no other structure of this formula, so none was compared.", "Without spin–orbit coupling, the gap in r²SCAN+rVV10 of a halide of Tl or Pb is typically about 10% too narrow.", "With spin–orbit coupling a gap in r²SCAN+rVV10 is usually too narrow, so it needn't be nearer the real one than the gap without."], "values": {"formation_energy_eV_per_atom": -1.466, "energy_above_hull_meV_per_atom": 49, "cohesive_energy_eV_per_atom": 2.89, "band_gap_eV": 3.62, "gap_is_direct": false, "least_direct_gap_eV": 4.06, "density_g_per_cm3": 4.29, "volume_Å3_per_atom": 37.92, "magnetic_order": "none", "formation_energy_with_spin_orbit_eV_per_atom": -1.452, "band_gap_with_spin_orbit_eV": 3.37, "least_direct_gap_with_spin_orbit_eV": 3.77, "dimensions_of_bonding": 3, "is_polar": false, "nearest_neighbours_Å": {"Zn–Br": 2.33, "Tl–Br": 3.12, "Cs–Br": 3.46}, "neighbours": {"Cs1": "12 Br (6 at 3.76 and 6 at 4.52 Å) [distorted CsBr₁₂ icosahedron]", "Cs2": "10 Br (1 at 3.46, 3 at 3.93 and 6 at 4.00 Å)", "Tl": "6 Br at 3.12 Å [TlBr₆ octahedron, angles 80 to 100°]", "Zn": "4 Br (1 at 2.33 and 3 at 2.42 Å) [ZnBr₄ tetrahedron, angles 103 to 115°]", "Br1": "1 Zn at 2.33 Å and 4 Cs (1 at 3.46 and 3 at 4.52 Å)", "Br2": "1 Zn at 2.42 Å, 1 Tl at 3.12 Å (Zn–Br–Tl 163°) and 4 Cs (1 at 3.76, 1 at 3.93 and 2 at 4.00 Å)"}, "lowest_mixture_of_other_formulas": [{"formula": "Cs2ZnBr4", "space_group": "Pnma", "share_of_atoms": 0.5, "formation_energy_eV_per_atom": -1.683, "structure_is_from": "the Materials Project"}, {"formula": "CsTlZnBr4", "space_group": "P2_1/m", "share_of_atoms": 0.5, "formation_energy_eV_per_atom": -1.347, "structure_is_from": "Alexandria"}], "energy_above_that_mixture_meV_per_atom": 49}, "structure": {"cell": {"a": 7.791, "c": 10.099}, "sites": [["Cs", "1a", 0, 0, 0], ["Cs", "2d", "1/3", "2/3", 0.3831], ["Tl", "1b", 0, 0, 0.5], ["Zn", "2d", "1/3", "2/3", 0.8098], ["Br", "2d", "1/3", "2/3", 0.0408], ["Br", "6i", 0.1714, 0.8286, 0.7069]], "relaxed_in": "r²SCAN+rVV10", "before_relaxation": {"source": "a calculated one from the Alexandria database", "space_group": "P-3m1", "cell": {"a": 8.146, "c": 10.27}, "sites": [["Cs", "1a", 0, 0, 0], ["Cs", "2d", "1/3", "2/3", 0.3704], ["Tl", "1b", 0, 0, 0.5], ["Zn", "2d", "1/3", "2/3", 0.7982], ["Br", "2d", "1/3", "2/3", 0.0283], ["Br", "6i", 0.1741, 0.8259, 0.7002]]}}, "notes_on_the_results": {"notes": ["Through its 6 Br, Tl shares corners with 6 Zn. Through its 4 Br, Zn shares corners with 3 Tl. That count leaves out Cs.", "No moments survive from a start with parallel spins.", "The band gap is indirect, from K to A. The least direct gap lies at M."], "on_the_method": {"known_error": "On compounds with a large volume per atom in our tests, it missed measured formation enthalpies by 0.06 eV per atom and volumes by 1.7% on average. Its competing phases and elements may have used any of our builds. Put on one zero, their energies agreed within 0.13 meV per atom in nine of ten, but about one magnetic run in fifty ended in another state."}}, "run_times": {"relaxation_and_ground_state": ["The learned potential PET-MAD, first guess at the structure, which DFT may not use (14 atoms): 12 s on 4 vCPUs (AMD EPYC).", "Our DFT code, r²SCAN+rVV10 single point, 2 runs (14 atoms, 18 k-points): 13 s and 19 s (spin-polarised) on 4 vCPUs (Intel Xeon).", "Our DFT code, r²SCAN+rVV10 relaxation (14 atoms, 18 k-points, 7 steps): 41 s on 4 vCPUs (Intel Xeon).", "Our DFT code, r²SCAN+rVV10 relaxation (14 atoms, 100 k-points, 2 steps): 8 s on 16 vCPUs (Intel Xeon).", "Our DFT code, r²SCAN+rVV10 single point with band energies, 3 runs (14 atoms, 18 k-points): from 10 s (bands at 27 k-points) to 14 s (bands at 30 k-points) on 16 vCPUs (Intel Xeon), summing to 35 s.", "Our DFT code, r²SCAN+rVV10+SOC single point with band energies, 2 runs (14 atoms, 18 k-points): 17 s (bands at 10 k-points) and 19 s (with a search for the band edges over many further k-points) on 16 vCPUs (Intel Xeon).", "Together these used 27 vCPU-minutes."]}}